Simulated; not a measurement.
{"formula": "CsBaCuBr4", "space_group": "P2_1/m", "property": "electric field gradients and quadrupole couplings", "method": {"name": "r²SCAN+rVV10", "program": "dft", "known_error": "In our tests on 74 crystals, 83 quadrupole couplings of various elements lay typically 10% from the measured ones, and within 25% four times in five, though small ones can be far off."}, "notes": ["The gradients are for atoms at rest. Vzz is the tensor's principal value of largest size. A coupling is the size of eQVzz/h, for the isotope's tabulated quadrupole moment Q (Stone, IAEA, INDC(NDS)-0833, 2021). A site's number counts its element's sites in the structure's order.", "The remaining notes are on the crystal's structure and ground state.", "r²SCAN binds monovalent Cu in halides too weakly against divalent Cu and the metal, by 0.3 to 0.5 eV for each Cu atom in our tests against measurement. So it makes the real CuCl, CuBr and CuI unstable, and halides with less Cu too stable.", "r²SCAN+rVV10 puts Cu's and Ag's filled d levels too high, so such a compound's gap is typically 1 to 2 eV too narrow, and can close."], "caution": "Some of these results are doubtful; see the notes after them.", "structure": {"cell": {"a": 6.577, "b": 7.492, "c": 10.254, "beta": 114.02}, "sites": [["Cs", "2e", 0.2178, 0.25, 0.4272], ["Ba", "2e", 0.2815, 0.25, 0.9502], ["Cu", "2e", 0.6833, 0.25, 0.7964], ["Br", "2e", 0.8654, 0.25, 0.6383], ["Br", "2e", 0.8847, 0.25, 0.0568], ["Br", "4f", 0.4438, 0.5129, 0.7587]], "relaxed_in": "r²SCAN+rVV10", "starting_structure": "a calculated one from the Alexandria database"}, "values": {"sites": {"Cs": {"Vzz_1e21_V_per_m2": -3.03, "asymmetry": 0.92, "isotope": "133Cs", "quadrupole_coupling_size_MHz": 0.251, "highest_NQR_line_MHz": 0.049}, "Ba": {"Vzz_1e21_V_per_m2": -7.65, "asymmetry": 0.91, "isotope": "137Ba", "quadrupole_coupling_size_MHz": 43.7, "highest_NQR_line_MHz": 24.6}, "Cu": {"Vzz_1e21_V_per_m2": 1.86, "asymmetry": 0.03, "Vzz_axis": "at 84° to its shortest bond (to Br)", "isotope": "63Cu", "quadrupole_coupling_size_MHz": 9.92, "highest_NQR_line_MHz": 4.96}, "Br1": {"Vzz_1e21_V_per_m2": 15.4, "asymmetry": 0.21, "isotope": "79Br", "quadrupole_coupling_size_MHz": 115, "highest_NQR_line_MHz": 58.0}, "Br2": {"Vzz_1e21_V_per_m2": 9.08, "asymmetry": 0.06, "isotope": "79Br", "quadrupole_coupling_size_MHz": 67.8, "highest_NQR_line_MHz": 33.9}, "Br3": {"Vzz_1e21_V_per_m2": 7.92, "asymmetry": 0.44, "isotope": "79Br", "quadrupole_coupling_size_MHz": 59.1, "highest_NQR_line_MHz": 30.5}}}, "ground_state": {"method": "r²SCAN+rVV10", "program": "dft", "energy_above_hull_meV_per_atom": 8, "magnetic_order": "none"}, "notes_on_the_results": {"notes": ["By Löwdin's projections, Cu's d orbitals hold 9.88 electrons, and dxy + dx²−y² − (dxz + dyz)/2 − dz² is 0.00, with z along the axis of Vzz. These counts move charge from anions to cations, so they compare only between sites with like neighbours, and to about 0.03 electron. A positive imbalance makes Vzz more positive, but uneven p orbitals, which aren't counted, often outweigh it.", "Where the asymmetry is near 1, Vzz's sign and axis say little."]}, "run_times": {"this_property": ["r²SCAN+rVV10 single point with electric field gradients (14 atoms, 90 k-points): 14 s on 16 vCPUs (Intel Xeon).", "r²SCAN+rVV10 single point (14 atoms, 90 k-points): 15 s on 16 vCPUs (Intel Xeon).", "Together these used 7.7 vCPU-minutes."]}}